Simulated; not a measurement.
{"formula": "La4CuO7", "space_group": "C2/m", "property": "surface energy and band edges", "of": {"face": "(3 0 -2)", "terminations": ["LaO2 (out of La2CuO5), with O at 0.20 Å, La at 0.31 Å, La2CuO4 (out of La2CuO5) at 2.10 Å and O at 2.27 Å beneath it as cut", "O (out of La2CuO5), with O at 0.18 Å, La at 0.30 Å, LaCuO3 (out of La2CuO5) at 2.08 Å and O at 2.26 Å beneath it as cut"]}, "method": {"name": "r²SCAN on a slab", "program": "dft"}, "notes": ["The cut isn't flat, but goes round some atoms.", "The cut breaks 18.3 La–O (2.29 to 2.88 Å) bonds per nm², for the two new faces together.", "The slab's two sides differ, so its energy and stress are their means, and any pair of numbers is in the order of the terminations.", "The slab is bare and stoichiometric. A learned potential (PET-OMat) chose its cut.", "The remaining notes are on the crystal's structure and ground state.", "r²SCAN can choose the wrong magnetic order, or give one to a crystal that really has none."], "caution": "Some of these results are doubtful; see the notes after them.", "structure": {"cell": {"a": 13.37, "b": 4.047, "c": 9.219, "beta": 133.11}, "sites": [["La", "4i", 0.2551, 0, 0.8482], ["La", "4i", 0.4177, 0, 0.6185], ["Cu", "2a", 0, 0, 0], ["O", "2b", 0, 0.5, 0], ["O", "4i", 0.0823, 0, 0.894], ["O", "4i", 0.2046, 0, 0.5559], ["O", "4i", 0.3669, 0, 0.2987]], "relaxed_in": "r²SCAN", "starting_structure": "a calculated one, made by putting other elements into a structure from the Materials Project or the Crystallography Open Database and relaxing it with the learned potential PET-OMat", "slab": {"atoms": 192, "thickness_A": 16.6, "surface_cell": {"a": 8.09, "b": 21.66, "gamma": 90.0}}}, "values": {"mean_surface_energy_J_per_m2": null, "ionisation_energy_eV": null, "electron_affinity_eV": null}, "ground_state": {"method": "r²SCAN", "program": "dft", "energy_above_hull_meV_per_atom": 0, "magnetic_order": "antiferromagnetic"}, "notes_on_the_results": {"notes": ["As cut, the slab seems to have an electric field inside, from a polar cut or from charge that passes between its sides, and it wasn't relaxed. Another termination of this face needn't have one. Such a field tilts a slab's levels, and makes its energy depend on its thickness. So its figures are unreliable, and none is given as a value.", "The remaining notes are on the crystal's structure and ground state.", "Without a U, the gap in r²SCAN of a compound with moments on an open d shell can be several times too narrow."], "on_the_method": {"known_error": "None applies, since it gives no value."}}, "run_times": {"this_property": ["The learned potential PET-OMat, first guess at the structure, which DFT may not use (24 atoms): 11 s on 4 vCPUs (AMD EPYC).", "The learned potential PET-OMat, screening and relaxations of candidate slabs, 6 runs: from 13 s (at most 96 atoms) to 7.9 min (at most 96 atoms, 13 faces) on 16 vCPUs (AMD EPYC), summing to 16 min.", "r²SCAN relaxation in a fixed cell, 6 runs (spin-polarised, cell with vacuum): from 22 s (48 atoms, 6 k-points, 6 steps) to 6.3 min (120 atoms, 10 k-points, 5 steps) on 16 vCPUs (AMD EPYC), summing to 17 min.", "r²SCAN relaxation in a fixed cell (192 atoms, 10 k-points, spin-polarised, cell with vacuum, 9 steps): 11 min on 32 vCPUs (AMD EPYC).", "r²SCAN single point, 11 runs (spin-polarised): from 8 s (24 atoms, 36 k-points) to 6.5 min (192 atoms, 3 k-points, cell with vacuum) on 16 vCPUs (AMD EPYC), summing to 17 min.", "r²SCAN single point, 4 runs (spin-polarised, cell with vacuum): from 4.6 min (120 atoms, 21 k-points) to 39 min (192 atoms, 21 k-points) on 32 vCPUs, summing to 75 min.", "r²SCAN single point with band energies, 2 runs (spin-polarised): 7 s (24 atoms, 18 k-points, bands at 1 k-point) and 1.7 min (72 atoms, 9 k-points, bands at 20 k-points, cell with vacuum) on 16 vCPUs (AMD EPYC).", "r²SCAN single point with band energies, 2 runs (spin-polarised, cell with vacuum): 8.1 min (216 atoms, 8 k-points, bands at 10 k-points) and 38 min (192 atoms, 21 k-points, bands at 11 k-points) on 32 vCPUs.", "HSE06 single point with band energies (24 atoms, 18 k-points, bands at 3 k-points, spin-polarised): 53 s on 16 vCPUs (AMD EPYC).", "HSE06 single point (48 atoms, 4 k-points, spin-polarised, cell with vacuum): 43 min on 16 vCPUs (AMD EPYC).", "HSE06 single point, out of memory (144 atoms, 2 k-points, spin-polarised, cell with vacuum): 26 s on 16 vCPUs (AMD EPYC).", "Together these used 96 vCPU-hours.", "These runs were for 4 cuts of its faces together."]}}